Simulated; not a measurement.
{"formula": "Ba3P2O", "space_group": "Pbam", "property": "refractive index and optical absorption", "method": {"name": "r²SCAN+rVV10 by independent particles, moved to HSE06's gap, without excitons, local fields, phonons or spin–orbit coupling", "program": "dft", "known_error": "In our tests on 54 crystals with direct gaps over 1.2 eV, it missed the refractive index measured below the gap by 3% on average, while Abbe numbers were about a quarter too high, and absorption near the edge was often only half the measured."}, "notes": ["Local fields, which are strong in a molecule or a molecular ion, would lower the index most along its bonds, and can halve the birefringence.", "The onsets share the error of HSE06's gap. In our tests on 150 semiconductors to which it gave 1 to 4 eV, HSE06 missed the measured gap by 0.3 eV on average, and was up to about 1 eV too narrow in ionic ones."], "caution": "The crystal's structure or ground state is in some doubt; see the notes after the results.", "values": {"refractive_index_at_long_wavelengths": 2.75, "electronic_permittivity": 7.56, "refractive_index_at_589_nm": 3.06, "refractive_index_at_589_nm_by_polarisation": {"along a": 2.95, "along b": 3.14, "along c": 3.08}, "birefringence_at_long_wavelengths": 0.032, "birefringence_at_589_nm": 0.188, "abbe_number": null, "onset_of_direct_absorption_at_1_per_μm_eV": 1.63, "onset_above_band_gap_eV": 0.57, "onset_of_direct_absorption_at_10_per_μm_eV": 1.94, "direct_absorption_at_589_nm_per_μm": 12, "efficiency_of_an_ideal_solar_cell_0.5_μm_thick_by_direct_absorption_percent": 23.8}, "structure": {"cell": {"a": 11.266, "b": 11.322, "c": 5}, "sites": [["Ba", "4g", 0.016, 0.1792, 0], ["Ba", "4g", 0.179, 0.505, 0], ["Ba", "4h", 0.2308, 0.756, 0.5], ["P", "4h", 0.0157, 0.4023, 0.5], ["P", "4h", 0.0985, 1.0133, 0.5], ["O", "4g", 0.2461, 0.2287, 0]], "relaxed_in": "r²SCAN+rVV10", "starting_structure": "a guess, made by putting other elements into another crystal's structure, and relaxing or resizing it with learned potentials"}, "ground_state": {"method": "r²SCAN+rVV10", "program": "dft", "energy_above_hull_meV_per_atom": 0, "magnetic_order": "none"}, "notes_on_the_results": {"notes": ["Every transition is moved up by 0.33 eV, which makes the least direct gap 1.05 eV, as in HSE06. That is also its band gap.", "The transition across r²SCAN+rVV10's least direct gap, at Γ, is forbidden or nearly so: its Kane energy 2|p|²/m is under 0.01 eV. The first transition at that point whose mean Kane energy is 1 eV or more lies 1.52 eV higher.", "Direct absorption that is under 1 per μm, but can still matter in a thick piece, begins at the least direct gap of 1.05 eV.", "Some polarisation reaches 1 per μm at 1.19 eV, and at 1.66 eV all of them do, a spread of 0.47 eV. By axis, it is first reached at 1.66 eV along a, 1.63 eV along b and 1.19 eV along c.", "Up to 8 eV, the mean ε₂, smoothed, has a peak of 8.5 at 4.2 eV.", "Light of 589 nm lies above the direct gap, so the index there is the real part of a complex one, which we haven't tested and which can change fast with the wavelength. The mean index doesn't rise from 656 nm to 486, where it is 3.30 and 3.05, so it has no Abbe number.", "Sunlight (AM1.5G) offers 45.5 mA/cm² above the band gap of 1.05 eV, of which a film 500 nm thick on a mirror, with no reflection at its front, absorbs 34.3. With only the radiative loss of a perfect absorber with that gap, a film's efficiency would be 23.8%.", "The remaining notes are on the crystal's structure and ground state.", "At its size, the gap in r²SCAN+rVV10 is typically 20 to 40% too narrow, by our tests, and can be under half the real one."]}, "run_times": {"this_property": ["HSE06 single point with band energies (24 atoms, 45 k-points, bands at 4 k-points): 52 s on 32 vCPUs (AMD EPYC).", "r²SCAN+rVV10 single point with independent-particle optics, 2 runs (24 atoms, 72 k-points): 33 s (1 k-point for the optics, 97 empty bands) and 24 min (175 empty bands) on 16 vCPUs (AMD EPYC).", "Together these used 7.1 vCPU-hours."]}}